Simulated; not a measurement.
{"formula": "Sb2AsS2", "space_group": "C2/m", "property": "point defect", "of": {"defect": "Cl on S's site", "site": ["S", "4i", 0.2037, 0, 0.7369]}, "method": {"name": "r²SCAN+rVV10 supercell at one k-point, searched from several starting structures in PBEsol, corrected for its size, and set against HSE06's band edges", "program": "VASP 6.6.1, with our DFT code for the band edges and the permittivity, and pydefect 0.10.1 for the correction", "known_error": "Twenty donors' levels were 0.15 eV from measured ones on average, but the seven deeper than 0.1 eV were 0.4 off and the worst 1.4; formation energies were 0.5 eV off for Schottky and Frenkel pairs, nearly all in halides, and a like calculation of neutral oxygen vacancies was 0.8 eV off."}, "notes": ["Cl₂ is taken as no richer than at 1000 K and 1 bar, and all else is at 0 K.", "A DX centre isn't ruled out, since the search has missed that deep state of charge −1 in other such donors. Only the nearest neighbours are listed, so longer bonds may be left out."], "caution": "Some of these results are doubtful; see the notes after them.", "values": {"host_band_gap_eV": 0.64, "stable_charges": [1, 0], "further_charges_may_be_stable": true, "transition_levels": [{"charges": "+1/0", "above_valence_band_eV": 0.64, "below_conduction_band_eV": 0.0, "kind": "shallow donor"}], "formation_energy_with_fermi_level_at_valence_band_top_eV": {"+1": 0.07, "0": 0.71}, "formation_energy_with_fermi_level_in_mid_gap_eV": 0.39, "growth_for_these_energies": {"favours_the_defect": "most", "chemical_potentials_from_elements_at_0_K_eV": {"Cl": -1.49, "S": -0.54}, "in_equilibrium_with": ["solid SbAs from the Materials Project", "solid SbSCl (structure by analogy)"]}}, "structure": {"cell": {"a": 10.886, "b": 3.95, "c": 12.747, "beta": 116.44}, "sites": [["Sb", "4i", 0.0499, 0, 0.3301], ["Sb", "4i", 0.1909, 0, 0.1011], ["As", "4i", 0.3949, 0, 0.5117], ["S", "4i", 0.2037, 0, 0.7369], ["S", "4i", 0.3996, 0, 0.0747]], "relaxed_in": "r²SCAN+rVV10", "starting_structure": "a measured one from the Crystallography Open Database"}, "ground_state": {"method": "r²SCAN+rVV10", "program": "our DFT code", "energy_above_hull_meV_per_atom": 0, "magnetic_order": "none"}, "notes_on_the_results": {"notes": ["Charges from +1 to −1 were calculated, in a supercell of 50 atoms whose images lie 10.9 Å apart. There, at one mean-value k-point, away from Γ, VASP relaxed ten defect structures with PBEsol, and then, with r²SCAN+rVV10, the best at each charge that the defect held. A relaxation stops, often at its first step in the second functional, once it is predicted to gain under 4 meV more in the first or 8 meV in the second, and that gain is counted. One that runs out of steps may have up to 50 meV left. The size correction (after Kumagai and Oba) uses a static permittivity of 15 to over 200 by axis. Of two sites it is on the one that is lowest at a charge of +1, by 0.08 eV in PBEsol. Its other charges were started only there, and on another site its levels may differ.", "Aligned by the mean electrostatic potential, HSE06's valence-band top lies 0.13 eV below r²SCAN+rVV10's, and its conduction-band bottom 0.18 eV above r²SCAN+rVV10's, whose gap is 0.33 eV with the supercell's settings. These values leave out spin–orbit coupling, which narrows the ground state's gap by 0.03 eV. Unless it is said below, a deep level stays put while those edges move, so its depth changes by that edge's shift.", "The level (+1/0) is shallow: no deeper state of its electron was found by a search that began in PBEsol, and a hydrogen-like model with a calculated band mass of 0.22 free-electron masses binds it by under 0.01 eV.", "At a charge of +1, it has 3 Sb at 2.73 to 2.97 Å, where S had 3 Sb at 2.50 to 2.71 Å.", "These numbers aren't settled, and are only for information. With the Fermi level at the valence-band top, the formation energy came out at 1.81 eV at a charge of −1.", "The remaining notes are on the crystal's structure and ground state.", "In r²SCAN+rVV10, a gap as narrow as this crystal's is often half the real one, or less."]}, "run_times": {"this_property": ["Our DFT code, r²SCAN single point, 2 runs (10 atoms): 4 s (36 k-points) and 11 s (180 k-points) on 4 vCPUs (AMD EPYC).", "Our DFT code, r²SCAN single point with band energies (10 atoms, 120 k-points, bands at 169 k-points): 8 s on 16 vCPUs (AMD EPYC).", "Our DFT code, r²SCAN single point with band energies, 4 runs (10 atoms): from 10 s (120 k-points, bands at 10 k-points) to 22 s (108 k-points, bands at 4 k-points) on 4 vCPUs, summing to 54 s.", "Our DFT code, HSE06 single point with band energies (10 atoms, 100 k-points, bands at 3 k-points): 41 min on 16 vCPUs (AMD EPYC).", "Our DFT code, r²SCAN DFPT Γ-point phonons, permittivity and Born charges with their ground state (10 atoms, 180 k-points, 288-point k-mesh for the field's response in a reduced basis): 28 min on 16 vCPUs (AMD EPYC).", "Our DFT code, r²SCAN DFPT Γ-point phonons with their ground state (10 atoms, 735 k-points): 35 min on 16 vCPUs (AMD EPYC).", "pydefect, finite-size charge corrections, 9 runs: 2 to 3 s each on 4 vCPUs (Intel Xeon), summing to 22 s.", "Its runs, timed or not, include those on the perfect crystal, and any on an element, but not those behind its hull of competing phases."]}}